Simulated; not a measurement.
{"formula": "Fe4CoAl2", "space_group": "R-3m", "property": "magnetic moments under pressure", "method": {"name": "r²SCAN, from cells of slightly less and more volume with the shape and atoms relaxed, at 0 K", "program": "dft", "known_error": "In our tests of r²SCAN on three strongly magnetic metals, the net moment's fall with pressure was within 12% of the measured one in two of them, but three times too small in YFe₂, and in 29 crystals whose d ln m/d ln V was 1 or more, another meta-GGA found no magnetic order in half, and typically differed by a factor of two in the rest."}, "notes": ["The remaining notes are on the crystal's structure and ground state.", "r²SCAN puts the magnetic metals Cr, Fe and Co too low in energy beside many of their compounds, so one that has been made can seem unstable, most of all where that element is among its competing phases.", "r²SCAN can give a metal moments that are too large, or that the real one lacks, and can choose the wrong order."], "values": {"log_moment_slope_with_log_volume": 0.81, "hydrostatic_bulk_modulus_GPa": 157}, "structure": {"cell": {"a": 4.079, "c": 17.462}, "sites": [["Fe", "6c", 0, 0, 0.1369], ["Fe", "6c", 0, 0, 0.4339], ["Co", "3a", 0, 0, 0], ["Al", "6c", 0, 0, 0.2844]], "relaxed_in": "r²SCAN", "starting_structure": "a calculated one from the Alexandria database"}, "ground_state": {"method": "r²SCAN", "program": "dft", "energy_above_hull_meV_per_atom": 54, "magnetic_order": "ferromagnetic"}, "notes_on_the_results": {"notes": ["With 2% less and more volume (steps of 0.02 in ln V), and the shape and atoms relaxed, in the same magnetic order, the pressure changes by +3.29 and −2.97 GPa, which is a bulk modulus of 157 GPa. Each 1% of volume changes a by 0.34% and c by 0.31%.", "The integral of the spin density's size, which is 1.82 μB per atom, changes by −1.61% when squeezed and by +1.65% when stretched, so d ln m/d ln V is 0.81. The net moment changes by −0.163 and +0.175 μB per formula unit."]}, "run_times": {"this_property": ["r²SCAN relaxation in a fixed cell, 5 runs (7 atoms, 1,323 k-points, spin-polarised): from 7 s (2 steps) to 17 s (3 steps) on 16 vCPUs (AMD EPYC), summing to 65 s."]}}